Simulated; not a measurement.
{"formula": "PdAsO4", "space_group": "Cm", "property": "piezoelectric response", "method": {"name": "PBEsol+U (U = 3.5 eV on Pd), from the Berry phases and stresses of strained cells, the Born charges and the vibrations at Γ, at 0 K", "program": "dft", "known_error": "In our tests of r²SCAN on three crystals like wurtzite, d₃₃ was 2 to 20% from the measured one, and a soft crystal's coefficients, or those whose electrons' and atoms' parts largely cancel, can be much further off; none of those tests was on a magnet or was in PBEsol+U."}, "notes": ["The coefficients are the independent ones of one domain, in Voigt's notation, with x along a and y in the plane of a and b. e is for a held strain, and d for a free crystal. Both change sign in the inverted crystal.", "HSE06, or a U, can also open a gap in a crystal that is really a metal, and an insulator's response then doesn't apply to it.", "The remaining notes are on the crystal's structure and ground state.", "Without a U, r²SCAN can turn an insulating oxide or halide with moments into a metal.", "r²SCAN can give a metal moments that are too large, or that the real one lacks, and can choose the wrong order."], "caution": "Some of these results are doubtful; see the notes after them.", "structure": {"cell": {"a": 8.878, "b": 6.416, "c": 5.896, "beta": 128.17}, "sites": [["Pd", "2a", 0, 0, 0], ["Pd", "2a", 0.4943, 0, 0.2449], ["As", "2a", 0.0525, 0, 0.542], ["As", "2a", 0.5106, 0, 0.7398], ["O", "2a", 0.3038, 0, 0.7757], ["O", "2a", 0.3306, 0, 0.3609], ["O", "2a", 0.6542, 0, 0.1125], ["O", "2a", 0.6892, 0, 0.6889], ["O", "4b", 0.0052, 0.186, 0.7249], ["O", "4b", 0.4981, 0.3169, 0.2683]], "relaxed_in": "r²SCAN", "starting_structure": "a calculated one from the Open Quantum Materials Database"}, "values": {"largest_longitudinal_e_C_per_m2": null, "largest_longitudinal_d_pC_per_N": null, "largest_shear_d_pC_per_N": null, "size_of_hydrostatic_d_pC_per_N": null, "largest_longitudinal_g_mV_m_per_N": null, "largest_thickness_coupling_k2_percent": null, "largest_shear_thickness_coupling_k2_percent": null, "largest_clamped_film_e31f_C_per_m2": null, "largest_harvesting_figure_GPa": null, "e_C_per_m2": null, "d_pC_per_N": null}, "ground_state": {"method": "r²SCAN", "program": "dft", "energy_above_hull_meV_per_atom": 90, "magnetic_order": "antiferromagnetic"}, "notes_on_the_results": {"notes": ["Those differ slightly, which adds to the error of any difference between the runs, and can by itself fail a check.", "No reliable coefficients were found. In r²SCAN the gap is under 0.3 eV, so the crystal was relaxed again in PBEsol+U, with a U of 3.5 eV on Pd. These results are for that crystal, and the structure that is given is the one from which it began. The new cell is 0.1% smaller, and its gap on the k-mesh is 0.18 eV. With the atoms free, the lowest eigenvalue of the elastic constants, which counts a shear's constant twice, is −80.9 GPa, and still −44.4 GPa with the vibrations and strains stiffened by their likely error, so in this method the structure is mechanically unstable. The lowest eigenvalue belongs to a strain in the proportions ε₄ = 0.8, ε₆ = 1, with x along a and y in the plane of a and b. What the strained cells gave in PBEsol+U follows. Those numbers are for a cell that is held in this shape, and don't count as results. Elastic constants, with the atoms free and no field: C₁₁ = 214, C₁₂ = 79.4, C₁₃ = 134, C₂₂ = 219, C₂₃ = 128, C₃₃ = 262, C₄₄ = 26.1, C₅₅ = 103, C₆₆ = 5.1, C₁₅ = −73.1, C₂₅ = −24.3, C₃₅ = −105 and C₄₆ = −55.0 GPa. Piezoelectric stress coefficients, with x along a and y in the plane of a and b: e₁₁ = 0.65, e₁₂ = 0.41, e₁₃ = 0.07, e₁₅ = 0.07, e₂₄ = −0.93, e₂₆ = −1.71, e₃₁ = −0.21, e₃₂ = 0.95, e₃₃ = 0.08 and e₃₅ = −0.77 C/m².", "The crystal has no gap in r²SCAN, and a separate run found one of 1.23 eV in HSE06.", "The remaining notes are on the crystal's structure and ground state.", "The crystal's relaxation began in space group I4_1md with 12 atoms in the primitive cell, and didn't keep that symmetry.", "Against the structure on which the magnetic orders were first compared, the lowest one's relaxation strains the crystal by up to 8.5% and shifts atoms by up to 0.32 Å."]}, "run_times": {"this_property": ["PBEsol+U single point, 12 runs (24 atoms, spin-polarised): from 18 s to 43 s (both of those: 36 k-points) on 4 vCPUs (Intel Xeon), summing to 6.0 min.", "PBEsol+U single point, 2 runs (24 atoms, 192 k-points, spin-polarised): 31 to 37 s each on 16 vCPUs (Intel Xeon).", "PBEsol+U search for the lowest filling of the orbitals, 2 runs (24 atoms, 16 k-points, spin-polarised, light settings): 22 to 23 s each on 4 vCPUs (Intel Xeon).", "PBEsol+U relaxation (24 atoms, 72 k-points, spin-polarised, 8 steps): 21 s on 16 vCPUs (Intel Xeon).", "PBEsol+U single point with band energies, 2 runs (24 atoms, 192 k-points, spin-polarised): 32 s (bands at 144 k-points) and 41 s (bands at 27 k-points) on 16 vCPUs.", "PBEsol+U DFPT Γ-point phonons, permittivity and Born charges with their ground state (24 atoms, 192 k-points, further k-points of its own for the field's response, spin-polarised): 9.5 min on 16 vCPUs (Intel Xeon).", "PBEsol+U DFPT Γ-point phonons with their ground state (24 atoms, 605 k-points, spin-polarised): 34 min on 16 vCPUs (Intel Xeon).", "PBEsol+U single point with Berry-phase polarisation, 8 runs (24 atoms, 405 k-points, spin-polarised): 25 s to 2.2 min each on 16 vCPUs, summing to 9.7 min.", "PBEsol+U single point with Berry-phase polarisation (24 atoms, 405 k-points, spin-polarised): 12 min on 32 vCPUs (Intel Xeon).", "Together these used 22 vCPU-hours."]}}